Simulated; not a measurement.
{"formula": "Ba5Pt2O9", "space_group": "P321", "property": "lattice thermal conductivity", "of": {"temperature_K": 300}, "method": {"name": "the phonons' Boltzmann equation with three-phonon, four-phonon and isotope scattering, and wave-like tunnelling between branches, on forces from r²SCAN", "program": "The DFT code, phono3py 4.13 and FourPhonon 1.3, with our own scripts for the force constants", "known_error": "In our test of r²SCAN near 300 K on 44 crystals that are bonded in three dimensions, it lay typically 13% above single crystals' measured values and 50% above polycrystals', and one in ten was off by a factor of 2."}, "notes": ["The crystal is taken as perfectly ordered, and any mixing of its elements on one kind of site, as in a solid solution, would usually lower the conductivity, and greatly if their masses differ widely.", "The conductivity is a mean over directions, for the perfect lattice as it is at 0 K, whether or not that survives to this temperature.", "The force constants were fitted to the forces in 48 randomly displaced supercells, with Born charges found by perturbation theory with r²SCAN.", "The strongest bonds set the cubic forces' share, which says little of a loosely held atom.", "The carriers' medians are weighted by the heat that each mode carries, and that of the free path needn't be the product of the other two. These medians follow whichever modes still carry the heat, so more scattering can raise them.", "Branches are counted from the lowest at each wavevector.", "The phonons' mesh has 125 wavevectors, and a listed mode's share of the heat is that of all its equivalent wavevectors together. The modes nearest Γ also stand for the longer waves that the mesh misses, so their shares, and those of the lowest frequencies, depend on the mesh.", "Tunnelling between branches is in the conductivity, and is left out of the shares of the heat and of the medians.", "An element's sites are numbered in the order in which the structure lists them.", "Wavevectors q are in the reciprocal axes of the conventional cell.", "The values leave out spin–orbit coupling.", "The remaining notes are on the crystal's structure and ground state.", "In our tests on compounds of Rh, Ir, Pd, Pt or Au with oxygen or a halogen, the gap in r²SCAN was typically 30 to 50% narrower than HSE06's, which may itself be too wide.", "With spin–orbit coupling a gap in r²SCAN is usually too narrow, so it needn't be nearer the real one than the gap without."], "caution": "The crystal's structure or ground state is in some doubt; see the notes after the results.", "structure": {"cell": {"a": 10.188, "c": 8.926}, "sites": [["Ba", "1a", 0, 0, 0], ["Ba", "2d", "1/3", "2/3", 0.2466], ["Ba", "3e", 0.6339, 0, 0], ["Ba", "3f", 0.6697, 0, 0.5], ["Ba", "6g", 0.0313, 0.3347, 0.7361], ["Pt", "2c", 0, 0, 0.3458], ["Pt", "2d", "1/3", "2/3", 0.5912], ["Pt", "2d", "1/3", "2/3", 0.9001], ["O", "3f", 0.1484, 0, 0.5], ["O", "6g", 0.0069, 0.8329, 0.2215], ["O", "6g", 0.1718, 0.6497, 0.7458], ["O", "6g", 0.1754, 0.4897, 0.0251], ["O", "6g", 0.1764, 0.4938, 0.4664]], "relaxed_in": "r²SCAN", "starting_structure": "a calculated one from the Materials Project"}, "values": {"conductivity_W_per_m_K": 1.8, "conductivity_by_axis_W_per_m_K": {"a": 1.5, "b": 1.5, "c": 2.2}, "isotopically_pure_conductivity_W_per_m_K": 1.8, "conductivity_in_100_nm_grains_W_per_m_K": 1.4, "conductivity_by_axis_within_one_100_nm_grain_W_per_m_K": {"a": 1.1, "b": 1.1, "c": 1.9}, "frequency_below_which_heat_is_carried_in_100_nm_grains_cm-1": {"50%": 43, "90%": 163}, "percent_of_heat_by_the_lowest_three_branches_in_100_nm_grains": 55, "lattice_thermal_diffusivity_mm2_per_s": 0.84, "isochoric_heat_capacity_MJ_per_m3_K": 2.09, "heat_carriers": {"median_free_path_nm": 26, "median_speed_km_per_s": 2.0, "median_lifetime_ps": 9.8, "percent_of_heat_capacity_that_carries_half_the_heat": 0.55}, "frequency_below_which_heat_is_carried_cm-1": {"50%": 35, "90%": 148}, "percent_of_heat_by_frequency_cm-1": {"0 to 20": 12, "20 to 40": 43, "40 to 60": 18, "60 to 80": 5, "80 to 100": 4, "100 to 120": 4, "120 to 140": 1, "140 to 160": 3, "160 to 180": 3, "over 180": 5}, "percent_of_heat_by_branch": {"1": 15, "2": 25, "3": 25, "4": 2, "5": 3, "6": 1, "7 to 144": 29}, "modes_that_carry_the_most_heat": [{"branch": 3, "at": "q = (1/5, 0, 0)", "equivalent_wavevectors": 6, "frequency_cm-1": 31, "speed_km_per_s": 4.0, "lifetime_ps": 24, "percent_of_heat": 11.9}, {"branch": 2, "at": "q = (1/5, 0, 0)", "equivalent_wavevectors": 6, "frequency_cm-1": 16, "speed_km_per_s": 2.2, "lifetime_ps": 47, "percent_of_heat": 7.0}, {"branch": 3, "at": "q = (0, 0, 1/5)", "equivalent_wavevectors": 2, "frequency_cm-1": 35, "speed_km_per_s": 4.3, "lifetime_ps": 18, "percent_of_heat": 4.0}, {"branch": 2, "at": "q = (1/5, 0, 1/5)", "equivalent_wavevectors": 6, "frequency_cm-1": 26, "speed_km_per_s": 2.3, "lifetime_ps": 24, "percent_of_heat": 3.6}, {"branch": 2, "at": "q = (0, 1/5, 1/5)", "equivalent_wavevectors": 6, "frequency_cm-1": 26, "speed_km_per_s": 2.3, "lifetime_ps": 24, "percent_of_heat": 3.6}, {"branch": 3, "at": "q = (0, 1/5, 1/5)", "equivalent_wavevectors": 6, "frequency_cm-1": 42, "speed_km_per_s": 3.5, "lifetime_ps": 9.6, "percent_of_heat": 3.3}, {"branch": 3, "at": "q = (1/5, 0, 1/5)", "equivalent_wavevectors": 6, "frequency_cm-1": 43, "speed_km_per_s": 3.4, "lifetime_ps": 9.7, "percent_of_heat": 3.2}, {"branch": 1, "at": "q = (1/5, 0, 0)", "equivalent_wavevectors": 6, "frequency_cm-1": 15, "speed_km_per_s": 1.9, "lifetime_ps": 26, "percent_of_heat": 3.0}], "heat_capacity_weighted_anharmonic_linewidth_percent_of_frequency": 2.0, "cubic_forces_at_classical_thermal_displacements_percent_of_harmonic": 17, "four_phonon_percent_of_heat_carrying_phonons_scattering": 6, "tunnelling_percent_of_conductivity": 22}, "ground_state": {"method": "r²SCAN", "program": "dft", "energy_above_hull_meV_per_atom": 0, "magnetic_order": "none"}, "notes_on_the_results": {"notes": ["The conductivity would be 5% higher without four-phonon scattering, and unchanged in the relaxation-time approximation.", "Our own correction for the longest sound waves, which phono3py's mesh samples poorly, gives 14% of the conductivity.", "The grains' walls are taken to scatter every phonon. The conductivity in grains includes 0.39 W/(m K) of tunnelling, which was calculated again with the walls' scattering added to the modes' widths. The values by axis within one grain include tunnelling.", "Tunnelling isn't calculated again for the mean values without four-phonon scattering and with one isotope of each element, but is held at 0.39 W/(m K).", "By the fitted force constants, the lowest optical mode at Γ is 47 cm⁻¹, moving the atoms mostly along c, with 46% of its kinetic energy on Pt (26% on Pt1 and 11% on Pt3), 38% on Ba (12% on Ba5 and 11% on Ba1) and 16% on O; and the lowest mode of the waves that double the cell, at A, is 33 cm⁻¹, moving the atoms mostly perpendicular to c, with 64% of its kinetic energy on Ba (25% on Ba5 and 21% on Ba4), 25% on Pt (14% on Pt2) and 11% on O. Under 40 cm⁻¹ the fit can be off by tens of cm⁻¹, and can hide a weak instability. A mode can be low because its atoms are heavy, so these shares needn't show which atom is held most loosely.", "A separate calculation of its harmonic spectrum, by frozen waves, found no imaginary mode at its own wavevectors.", "The remaining notes are on the crystal's structure and ground state.", "The ground state's band edges weren't searched for again with spin–orbit coupling, so its gap with that may be too wide."]}, "run_times": {"this_property": ["Drawing of randomly displaced supercells: 4 s on 4 vCPUs (AMD EPYC).", "r²SCAN single point, 52 runs: from 13 s (144 atoms, 2 k-points) to 2.2 min (240 atoms, 4 k-points) on 16 vCPUs, summing to 32 min.", "r²SCAN DFPT permittivity and Born charges with their ground state (48 atoms, 3×3×3 k-mesh, further k-points of its own for the field's response): 45 s on 16 vCPUs (AMD EPYC).", "phono3py and FourPhonon, phonon Boltzmann transport with three-phonon scattering and randomly sampled four-phonon processes, after a fit of force constants to given forces (48 atoms, 125 three-phonon q-points): 13 min on 16 vCPUs (Intel Xeon).", "Together these used 12 vCPU-hours."]}}